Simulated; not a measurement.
{"material": "amorphous SiO₂/largely crystalline HfO₂ with an oxide layer of 50% Ce and 50% Sr", "family": "dipole layers between amorphous silica and largely crystalline hafnia", "design": {"dopant": "Sr", "codopant": "Ce", "share": 50}, "added_cations_1e14_per_cm2": {"Ce": 3.63, "Sr": 3.63}, "method": "Learned potentials made this structure. NEP89 quenched the two films, and PET-MAD relaxed them, and then, with every mass set to 25 u, melted the middle of the stack at 5000 K, held it at 3200 K for 4.5 ps, cooled it to 1400 K in 9 ps and then to 100 K, and relaxed it. r²SCAN at 500 eV (PAW, Γ point, dipole correction) then relaxed it for up to 12 steps, towards 0.12 eV/Å. Atoms tagged 0 stayed where the potentials put them, and those tagged 2 moved as one body. The undoped stacks' and crystalline oxides' values were calculated beforehand in the DFT code, with the same PAW files. A threshold shift is the vacuum step of a blank, which is the same stack with a layer of HfO₂, less this stack's.", "check_against_measurements": "This method missed its check: for six elements, differences between mean shifts were 0.32 V off, where 0.25 was allowed and predicting no change gives 0.44. That supports a large change's direction, and not its size. The other quantities are unchecked. No measured shift was compared for Ce. Measured with Sr alone, in other stacks: the most negative of five caps of unknown dose (Kirsch et al., Applied Physics Letters, 2008), whose shifts were 0.25 to 0.6 V in size (Sivasubramani et al., VLSI Symposium 2007).", "limits": "There is no silicon channel, gate metal or fixed charge, and the layer was put at the interface by hand. The potentials have no explicit long-range electrostatics. PET-MAD's energies favour large dipoles more than r²SCAN's do, so it probably exaggerates differences between layers. The slab's free faces can set its gap. The melt's height is fixed by an assumed volume for each oxide, which the added thickness mostly repeats.", "note": "This is one small glass. Its step scatters from glass to glass by 0.6 to 1.2 V, depending on the layer, so only the mean of many is a prediction. A state's shares are as the DFT code divides it among the atoms, and another division would give other shares.", "zero_of_the_shifts": "The blank only adds HfO₂ to HfO₂, which should shift nothing, yet its vacuum step lies 0.26 ± 0.05 V from that of the stack with no layer, for an unknown cause. So the zero of these shifts is unsure by about that much, and those from the blank were mostly more negative than the measured ones.", "threshold_shift_of_all_cells_V": {"mean": -0.709, "standard_error": 0.071, "cells": 123, "mean_from_the_stack_with_no_layer": -0.44}, "r2SCAN": {"vacuum_step_hafnia_less_silica_eV": -1.838, "slab_gap_eV": 0.775, "highest_filled_state_shares": {"Si": 0.04, "O": 0.93, "Hf": 0.0, "Sr": 0.01, "Ce": 0.01}, "lowest_empty_state_shares": {"Si": 0.0, "O": 0.04, "Hf": 0.0, "Sr": 0.0, "Ce": 0.96}, "threshold_shift_V": 0.222, "largest_force_left_eV_per_angstrom": 0.089, "dopants": {"Ce": {"effective_coordination_number": 4.57, "oxygen_bond_angstrom": 2.208, "share_of_its_oxygens_on_Si": 0.47, "share_of_its_oxygens_on_Hf": 0.53}, "Sr": {"effective_coordination_number": 5.31, "oxygen_bond_angstrom": 2.537, "share_of_its_oxygens_on_Si": 0.44, "share_of_its_oxygens_on_Hf": 0.5}}, "Si_O_Si_bridges": 41, "oxygens_on_one_Si": 14, "O_O_bonds": 0}, "structure_from_the_learned_potentials": {"cell_angstrom": [10.5, 10.5, 29.0], "elements": "Si O Si O O O O O O Si O O O O Si Si O Si O Si O O O O Si O Si Si O O Si O O Si Si Si O O O Si O Si O O O Si Si Si Si O O O O O O O O O O O Si Si O O Si O O Si O O O O Hf O O O O O O O O O O O Hf Hf Hf O Hf O O O O O Hf Hf O O Hf O Hf O O O Hf O O O O Hf Hf O O Hf O O O O Hf Hf O O Hf Hf O O Hf O O Hf O O O Hf Hf O O O Hf O Hf O Hf O Sr Sr Ce O O O O Ce O O Ce Ce O O O O Sr O O Sr", "tags": "11101010110010101110000110000110000010011010110111100110111000100001110011112122211211121222111221212222121122212221211121121112211112211221222211111111111111111111", "positions_angstrom": [[4.843, 9.728, 11.448], [0.036, 0.786, 10.233], [8.337, 6.432, 16.898], [9.895, 1.526, 6.086], [3.006, 2.035, 12.439], [2.95, 8.216, 5.364], [3.896, 9.402, 12.714], [3.954, 6.67, 8.789], [7.714, 5.433, 12.121], [10.452, 0.381, 11.811], [7.539, 0.433, 5.318], [5.524, 9.154, 5.289], [6.44, 9.763, 15.05], [8.316, 4.594, 7.73], [7.745, 9.481, 11.356], [4.426, 3.384, 8.612], [10.203, 3.805, 14.252], [7.198, 4.659, 8.916], [1.868, 2.6, 10.218], [0.412, 2.685, 6.629], [1.203, 8.597, 7.275], [1.874, 0.763, 8.253], [1.94, 2.366, 6.213], [7.012, 6.092, 9.671], [6.842, 6.55, 11.258], [10.326, 4.081, 6.064], [7.068, 9.426, 5.759], [8.041, 10.284, 8.359], [0.317, 2.795, 8.258], [4.402, 0.609, 10.73], [9.446, 2.523, 13.685], [9.375, 7.399, 7.309], [2.1, 6.208, 6.858], [9.219, 7.242, 5.692], [4.06, 9.236, 6.018], [2.875, 1.327, 7.063], [0.084, 1.778, 12.709], [3.12, 4.274, 8.283], [8.546, 5.795, 5.367], [8.391, 4.077, 11.517], [6.368, 9.967, 12.09], [1.636, 7.568, 6.085], [7.836, 7.881, 11.424], [5.764, 4.244, 8.258], [5.585, 2.253, 12.449], [4.324, 2.056, 11.458], [8.265, 1.59, 6.194], [3.967, 8.265, 9.044], [1.346, 7.43, 10.317], [4.453, 3.141, 10.238], [7.662, 10.097, 9.875], [0.289, 7.352, 5.159], [3.415, 0.221, 6.02], [1.316, 7.004, 11.848], [2.531, 8.473, 9.819], [9.588, 9.929, 8.023], [8.428, 4.802, 17.309], [1.116, 9.99, 12.444], [9.008, 10.169, 12.1], [7.849, 1.303, 7.773], [10.303, 8.498, 8.073], [2.657, 5.803, 8.333], [1.564, 5.981, 9.513], [7.112, 9.356, 7.391], [8.732, 4.411, 6.186], [4.313, 8.902, 7.57], [8.168, 8.371, 5.158], [0.986, 1.696, 9.258], [5.045, 8.756, 10.145], [10.498, 8.073, 9.633], [4.19, 2.051, 7.709], [7.878, 3.098, 5.693], [5.506, 8.79, 16.516], [10.254, 10.238, 18.165], [3.991, 10.059, 16.909], [6.839, 9.871, 17.607], [0.762, 4.333, 23.841], [8.729, 7.015, 15.493], [4.264, 4.333, 23.842], [0.764, 9.582, 23.842], [9.516, 1.924, 21.832], [6.882, 7.071, 17.38], [6.225, 2.419, 16.102], [7.764, 9.581, 23.841], [6.168, 10.275, 19.374], [2.043, 2.327, 19.82], [6.293, 6.742, 19.406], [4.265, 9.582, 23.842], [1.625, 10.367, 17.39], [6.015, 9.899, 22.022], [6.012, 1.926, 21.832], [9.515, 9.899, 22.021], [1.432, 6.394, 15.058], [3.504, 3.605, 19.869], [3.398, 8.358, 19.983], [2.513, 8.431, 23.412], [4.261, 7.142, 23.779], [1.743, 1.26, 15.818], [9.515, 3.182, 23.414], [0.376, 3.222, 19.139], [4.264, 5.767, 22.311], [7.766, 4.332, 23.842], [7.766, 7.14, 23.782], [4.266, 1.892, 23.789], [7.118, 3.074, 17.83], [2.514, 4.651, 22.023], [7.542, 8.453, 19.797], [7.993, 5.905, 20.171], [9.515, 4.646, 22.019], [6.014, 3.182, 23.415], [9.515, 8.431, 23.413], [8.588, 1.744, 17.602], [0.764, 7.14, 23.786], [4.266, 0.52, 22.316], [2.508, 7.177, 21.828], [5.067, 8.359, 18.792], [0.765, 1.891, 23.788], [0.747, 0.762, 20.261], [4.398, 1.622, 16.84], [9.545, 4.898, 19.236], [2.516, 1.929, 21.834], [4.106, 7.447, 15.788], [9.43, 1.548, 19.402], [2.514, 3.184, 23.416], [9.488, 6.852, 18.061], [7.878, 0.511, 20.195], [2.253, 7.353, 16.461], [6.016, 4.649, 22.024], [6.015, 7.175, 21.83], [3.905, 4.792, 18.45], [8.302, 3.294, 19.575], [1.423, 9.137, 15.844], [5.705, 1.658, 18.532], [7.766, 0.517, 22.314], [0.764, 5.769, 22.312], [4.235, 10.199, 20.265], [4.271, 6.369, 20.051], [7.764, 1.89, 23.784], [0.766, 0.519, 22.315], [0.402, 6.021, 20.189], [7.766, 5.766, 22.312], [9.518, 7.174, 21.83], [6.014, 8.432, 23.412], [2.515, 9.903, 22.025], [8.792, 10.068, 16.176], [9.958, 6.348, 13.528], [9.601, 8.194, 19.789], [8.215, 2.905, 12.646], [9.957, 4.432, 11.418], [2.093, 8.588, 18.561], [5.927, 4.863, 18.502], [6.426, 1.262, 14.09], [5.414, 6.703, 11.88], [8.717, 1.417, 14.606], [2.472, 0.344, 13.942], [1.562, 3.936, 11.8], [4.317, 1.202, 14.809], [3.724, 3.493, 16.947], [2.538, 4.632, 13.314], [2.737, 1.335, 18.306], [3.513, 6.937, 13.218], [7.702, 3.653, 10.11], [2.362, 5.784, 17.698], [1.68, 4.014, 15.655]]}, "structure_after_r2SCAN": {"cell_angstrom": [10.5, 10.5, 29.0], "elements": "Si O Si O O O O O O Si O O O O Si Si O Si O Si O O O O Si O Si Si O O Si O O Si Si Si O O O Si O Si O O O Si Si Si Si O O O O O O O O O O O Si Si O O Si O O Si O O O O Hf O O O O O O O O O O O Hf Hf Hf O Hf O O O O O Hf Hf O O Hf O Hf O O O Hf O O O O Hf Hf O O Hf O O O O Hf Hf O O Hf Hf O O Hf O O Hf O O O Hf Hf O O O Hf O Hf O Hf O Sr Sr Ce O O O O Ce O O Ce Ce O O O O Sr O O Sr", "tags": "11101010110010101110000110000110000010011010110111100110111000100001110011112122211211121222111221212222121122212221211121121112211112211221222211111111111111111111", "positions_angstrom": [[4.944, 9.812, 11.403], [0.082, 0.769, 10.237], [8.711, 6.937, 16.668], [9.895, 1.526, 6.086], [3.165, 2.132, 12.423], [2.95, 8.216, 5.364], [3.992, 9.523, 12.676], [3.954, 6.67, 8.789], [7.857, 5.527, 12.075], [10.545, 0.471, 11.836], [7.539, 0.433, 5.318], [5.524, 9.154, 5.289], [6.675, 9.977, 14.842], [8.316, 4.594, 7.73], [7.84, 9.556, 11.368], [4.426, 3.384, 8.612], [10.402, 4.014, 14.137], [7.199, 4.685, 8.906], [1.917, 2.566, 10.212], [0.412, 2.685, 6.629], [1.203, 8.597, 7.275], [1.874, 0.763, 8.253], [1.94, 2.366, 6.213], [7.05, 6.139, 9.645], [6.956, 6.628, 11.229], [10.326, 4.081, 6.064], [7.068, 9.426, 5.759], [8.041, 10.284, 8.359], [0.317, 2.795, 8.258], [4.522, 0.696, 10.683], [9.661, 2.707, 13.615], [9.375, 7.399, 7.309], [2.1, 6.208, 6.858], [9.219, 7.242, 5.692], [4.06, 9.236, 6.018], [2.875, 1.327, 7.063], [0.226, 1.936, 12.604], [3.12, 4.274, 8.283], [8.546, 5.795, 5.367], [8.505, 4.17, 11.445], [6.451, 10.029, 12.064], [1.636, 7.568, 6.085], [7.96, 7.956, 11.398], [5.764, 4.244, 8.258], [5.782, 2.388, 12.282], [4.451, 2.137, 11.418], [8.265, 1.59, 6.194], [3.988, 8.271, 9.034], [1.374, 7.468, 10.282], [4.436, 3.243, 10.234], [7.709, 10.149, 9.887], [0.289, 7.352, 5.159], [3.415, 0.221, 6.02], [1.404, 7.076, 11.817], [2.547, 8.504, 9.783], [9.588, 9.929, 8.023], [8.825, 5.318, 17.056], [1.179, 10.104, 12.544], [9.072, 10.285, 12.138], [7.849, 1.303, 7.773], [10.303, 8.498, 8.073], [2.657, 5.803, 8.333], [1.577, 5.994, 9.52], [7.112, 9.356, 7.391], [8.732, 4.411, 6.186], [4.313, 8.902, 7.57], [8.168, 8.371, 5.158], [0.999, 1.698, 9.252], [5.06, 8.796, 10.128], [10.507, 8.077, 9.633], [4.19, 2.051, 7.709], [7.878, 3.098, 5.693], [5.73, 9.181, 16.367], [10.558, 10.505, 18.052], [4.21, 10.5, 16.741], [7.063, 10.437, 17.32], [1.169, 4.899, 23.587], [9.082, 7.543, 15.264], [4.67, 4.899, 23.587], [1.17, 10.148, 23.587], [9.922, 2.49, 21.578], [7.266, 7.592, 17.149], [6.594, 2.851, 15.894], [8.17, 10.147, 23.586], [6.57, 10.788, 19.149], [2.443, 2.876, 19.567], [6.68, 7.227, 19.163], [4.671, 10.148, 23.587], [1.988, 10.779, 17.256], [6.421, 10.465, 21.767], [6.419, 2.492, 21.578], [9.921, 10.465, 21.766], [1.671, 6.663, 14.934], [3.943, 4.1, 19.606], [3.808, 8.866, 19.799], [2.919, 8.997, 23.158], [4.667, 7.708, 23.525], [1.892, 1.591, 15.64], [9.921, 3.748, 23.16], [0.775, 3.791, 18.925], [4.671, 6.333, 22.057], [8.172, 4.898, 23.588], [8.173, 7.706, 23.528], [4.672, 2.458, 23.534], [7.514, 3.56, 17.577], [2.92, 5.217, 21.769], [7.951, 8.996, 19.486], [8.392, 6.45, 19.924], [9.921, 5.212, 21.765], [6.421, 3.748, 23.161], [9.921, 8.997, 23.158], [9.021, 2.258, 17.399], [1.17, 7.706, 23.531], [4.672, 1.086, 22.062], [2.915, 7.743, 21.574], [5.451, 8.851, 18.585], [1.171, 2.457, 23.533], [1.144, 1.304, 19.984], [4.795, 2.079, 16.677], [9.948, 5.447, 18.994], [2.922, 2.495, 21.579], [4.304, 7.796, 15.76], [9.806, 2.126, 19.201], [2.92, 3.75, 23.162], [9.893, 7.384, 17.788], [8.28, 1.05, 19.955], [2.424, 7.662, 16.345], [6.422, 5.215, 21.769], [6.421, 7.741, 21.575], [4.292, 5.278, 18.176], [8.694, 3.846, 19.343], [1.704, 9.495, 15.755], [6.105, 2.194, 18.354], [8.172, 1.083, 22.06], [1.17, 6.335, 22.058], [4.635, 10.738, 20.013], [4.668, 6.861, 19.824], [8.171, 2.456, 23.529], [1.172, 1.085, 22.061], [0.786, 6.596, 19.941], [8.173, 6.332, 22.058], [9.924, 7.74, 21.576], [6.42, 8.998, 23.157], [2.922, 10.469, 21.77], [9.112, 10.218, 15.978], [10.096, 6.504, 13.362], [10.025, 8.773, 19.514], [8.368, 3.042, 12.629], [10.065, 4.507, 11.284], [2.416, 9.032, 18.474], [6.323, 5.381, 18.226], [6.695, 1.509, 13.946], [5.547, 6.796, 11.884], [8.973, 1.61, 14.563], [2.693, 0.524, 13.905], [1.701, 4.077, 11.64], [4.632, 1.546, 14.702], [4.089, 3.946, 16.701], [2.695, 4.747, 13.174], [3.06, 1.861, 18.04], [3.617, 7.048, 13.163], [7.719, 3.702, 10.111], [2.599, 6.143, 17.611], [1.912, 4.246, 15.502]]}, "run_times": ["melt and quench of 2 cells with the learned potential PET-MAD, 64 runs (164 atoms): 2,319 to 6,924 s each on 4 vCPUs (AMD EPYC, Intel Xeon).", "r²SCAN relaxation, 128 runs (164 atoms): 512 to 8,379 s each on 16 vCPUs (AMD EPYC, Intel Xeon).", "HSE06 single point, 4 runs (164 atoms): 915 to 1,430 s each on 16 vCPUs (Intel Xeon)."]}